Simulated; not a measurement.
{"formula": "KNa3Cu2As2", "space_group": "Pm", "property": "orbital make-up of the electronic states", "method": {"name": "r²SCAN, with Löwdin's projections of the states", "program": "our DFT code", "known_error": "In our tests on 61 crystals, our DFT code and VASP agreed within 0.05 eV on a centre and 1 point on a share nine times in ten, but another choice of orbitals often changes a share by 10 to 60% of itself, and typically moves a centre by 0.1 eV, or by 0.3 for an early metal's d and 0.7 for a metal's p."}, "notes": ["Our DFT code projects the states on free atoms' orbitals, made orthogonal by Löwdin's method, and our own script averages over energy, so counts and shares are approximate.", "A shell's centre is the mean energy of the middle 80% of its filled states, over all its element's atoms, and its marks are the means around their 10% and 90% points. Its count includes its share of the bonds, so a formally empty shell has one too.", "Energies are from the valence-band top, and states are counted down to −12 eV, or −17 for K 3p, As 4s and As 4p. A shell may have gaps between its marks, so its centre is a mean and needn't be a level. Weight in a distant band can pull a mark far out, and the centre too.", "The shares of the highest filled and the lowest empty state are means over any states that are degenerate with them. Those within 0.3 eV can differ, since a flatter band nearby can outweigh that state."], "caution": "Some of these results are doubtful; see the notes after them.", "structure": {"cell": {"a": 5.634, "b": 5.35, "c": 6.162, "beta": 103.39}, "sites": [["K", "1a", 0, 0, 0], ["Na", "1a", 0.3632, 0, 0.6686], ["Na", "1b", 0.0921, 0.5, 0.3613], ["Na", "1b", 0.7348, 0.5, 0.6825], ["Cu", "2c", 0.556, 0.2532, 0.1878], ["As", "1a", 0.7969, 0, 0.4581], ["As", "1b", 0.3145, 0.5, 0.9133]], "relaxed_in": "r²SCAN", "starting_structure": "a calculated one from the Open Quantum Materials Database"}, "values": {"filled_shells": {"K 3p": {"electrons_per_atom": 6.0, "centre_eV": -14.4, "lower_mark_eV": -14.4, "upper_mark_eV": -14.4}, "Cu 3d": {"electrons_per_atom": 9.8, "centre_eV": -2.22, "lower_mark_eV": -3.1, "upper_mark_eV": -1.2}, "As 4s": {"electrons_per_atom": 1.7, "centre_eV": -10.14, "lower_mark_eV": -10.5, "upper_mark_eV": -7.2}, "As 4p": {"electrons_per_atom": 4.6, "centre_eV": -1.81, "lower_mark_eV": -3.7, "upper_mark_eV": -0.4}}, "shares_within_0.3_eV_of_the_valence_band_top_percent": {"As 4p": 55, "Cu 3d": 34, "the rest": 11}, "shares_within_0.3_eV_of_the_conduction_band_bottom_percent": {"As 4p": 8, "As 4s": 4, "Cu 3d": 4, "the rest": 84}, "shares_of_the_highest_filled_state_percent": {"Cu 3d": 48, "As 4p": 38, "the rest": 14}, "shares_of_the_lowest_empty_state_percent": {"As 4s": 6, "Cu 3d": 4, "As 4p": 4, "the rest": 86}}, "ground_state": {"method": "r²SCAN", "program": "our DFT code", "energy_above_hull_meV_per_atom": 24, "magnetic_order": "none"}, "notes_on_the_results": {"notes": ["The highest energy at which K 3p holds most of the states is −14.37 eV, and the next band begins 3.65 eV above that.", "The rest of the states lies in shells that aren't named, such as most elements' outer s, or in no orbital, as between the atoms. At the conduction-band bottom it is so large that the named shells are a poor description. Most metals' empty p shells aren't projected on, so their neighbours' counts and shares take in part of that weight.", "The remaining notes are on the crystal's structure and ground state.", "At its size, the gap in r²SCAN is typically 20 to 40% too narrow, by our tests, and can be under half the real one."]}, "run_times": {"this_property": ["Our DFT code, r²SCAN single point with density of states (8 atoms, 180 k-points, 1,100-point k-mesh for the density of states): 71 s on 16 vCPUs (Intel Xeon)."]}}